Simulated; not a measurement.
{"material": "amorphous SiO₂/largely crystalline HfO₂ with an oxide layer of 50% Hg and 50% Yb", "family": "dipole layers between amorphous silica and largely crystalline hafnia", "design": {"dopant": "Yb", "codopant": "Hg", "share": 50}, "added_cations_1e14_per_cm2": {"Hg": 3.63, "Yb": 3.63}, "method": "Learned potentials made this structure. NEP89 quenched the two films, and PET-MAD relaxed them, and then, with every mass set to 25 u, melted the middle of the stack at 5000 K, held it at 3200 K for 4.5 ps, cooled it to 1400 K in 9 ps and then to 100 K, and relaxed it. r²SCAN in VASP at 420 eV (PAW, Γ point, dipole correction) then relaxed it for up to 12 steps, towards 0.12 eV/Å. Atoms tagged 0 stayed where the potentials put them, and those tagged 2 moved as one body. A threshold shift is the vacuum step of a blank, which is the same stack with a layer of HfO₂, less this stack's. The learned potential is poor for open 4f shells, so it melted Lu in place of Yb, and only the DFT relaxation tells the two apart. There Yb is trivalent, with its 4f electrons held in the core, so their levels are left out of the gap. Our DFT code has no PAW file of Eu, Gd or Yb with 4f in the core, so VASP calculated these cells. The undoped ones are our DFT code's.", "check_against_measurements": "This method missed its check: for six elements, differences between mean shifts were 0.32 V off, where 0.25 was allowed and predicting no change gives 0.44. That supports a large change's direction, and not its size. The other quantities are unchecked. No measured shift was compared for Hg. No measured shift was compared for Yb.", "limits": "There is no silicon channel, gate metal or fixed charge, and the layer was put at the interface by hand. The potentials have no explicit long-range electrostatics. PET-MAD's energies favour large dipoles more than r²SCAN's do, so it probably exaggerates differences between layers. The slab's free faces can set its gap. The melt's height is fixed by an assumed volume for each oxide, which the added thickness mostly repeats.", "note": "This is one small glass. Its step scatters from glass to glass by 0.6 to 1.2 V, depending on the layer, so only the mean of many is a prediction. A state's shares are of its weight inside VASP's PAW spheres, and another division would give other shares.", "zero_of_the_shifts": "The blank only adds HfO₂ to HfO₂, which should shift nothing, yet its vacuum step lies 0.26 ± 0.05 V from that of the stack with no layer, for an unknown cause. So the zero of these shifts is unsure by about that much, and those from the blank were mostly more negative than the measured ones.", "r2SCAN": {"vacuum_step_hafnia_less_silica_eV": -0.797, "slab_gap_eV": 1.812, "highest_filled_state_shares": {"O": 0.85, "Si": 0.0, "Hf": 0.09, "Yb": 0.05, "Hg": 0.0}, "lowest_empty_state_shares": {"O": 0.46, "Si": 0.01, "Hf": 0.01, "Yb": 0.07, "Hg": 0.44}, "threshold_shift_V": -0.762, "largest_force_left_eV_per_angstrom": 0.68, "dopants": {"Hg": {"effective_coordination_number": 2.31, "oxygen_bond_angstrom": 2.083, "share_of_its_oxygens_on_Si": 0.4, "share_of_its_oxygens_on_Hf": 0.4}, "Yb": {"effective_coordination_number": 4.8, "oxygen_bond_angstrom": 2.196, "share_of_its_oxygens_on_Si": 0.2, "share_of_its_oxygens_on_Hf": 0.67}}, "Si_O_Si_bridges": 45, "oxygens_on_one_Si": 6, "O_O_bonds": 0}, "structure_from_the_learned_potentials": {"cell_angstrom": [10.5, 10.5, 29.0], "elements": "O O Si O O O O Si Si O O Si O O O Si O O Si Si Si O O Si O O O Si O O Si Si O O O O O Si Si O O O Si Si O O Si O O Si O O O O O O O O O Si O Si Si O O O O Si Si O O Si O Hf O Hf O Hf Hf O O Hf Hf O O O O Hf O O O O O O O Hf O Hf O Hf O Hf O O Hf O O Hf O O O Hf O Hf O O O O O Hf O O O Hf O O O O Hf Hf O Hf Hf Hf O O O Hf O O O O O Hf O O O O Yb O Yb O Hg Hg O O Hg Hg O Yb Yb O", "tags": "011101000101001110010010000011001100010010101110111010100001101011110111112211121121222211222112111112122111222222221111121112121221121222211222111111111111111111", "positions_angstrom": [[2.293, 9.936, 7.098], [7.637, 0.705, 10.107], [5.988, 8.743, 13.69], [9.309, 6.128, 11.86], [10.026, 10.475, 7.303], [0.083, 8.417, 11.376], [7.614, 9.796, 5.994], [3.198, 8.731, 6.503], [0.568, 2.601, 8.571], [4.124, 1.366, 12.486], [9.346, 1.275, 5.206], [4.085, 10.43, 11.749], [1.461, 1.271, 8.578], [9.196, 4.045, 5.337], [5.891, 2.964, 11.372], [7.122, 6.254, 9.457], [7.127, 9.665, 14.328], [6.15, 9.936, 8.15], [1.002, 10.329, 7.997], [7.16, 3.955, 11.289], [3.392, 6.002, 7.379], [3.493, 7.612, 7.656], [6.786, 5.103, 12.394], [0.441, 7.893, 5.703], [5.853, 1.203, 6.188], [0.282, 7.858, 7.344], [1.754, 5.787, 7.446], [6.083, 5.442, 6.645], [8.438, 7.229, 9.678], [5.015, 0.086, 10.4], [0.398, 6.431, 8.155], [9.341, 2.633, 6.126], [7.445, 4.707, 9.878], [3.552, 2.953, 10.447], [2.081, 8.043, 5.431], [0.166, 2.857, 7.029], [4.703, 9.292, 6.021], [2.938, 4.219, 9.652], [6.062, 10.117, 6.533], [10.09, 9.16, 5.122], [2.898, 4.704, 20.121], [6.029, 2.026, 8.649], [2.964, 6.506, 11.885], [9.2, 10.286, 5.898], [1.093, 9.384, 9.309], [1.447, 3.8, 9.173], [1.543, 8.98, 10.799], [9.614, 5.577, 7.559], [9.867, 0.754, 11.528], [4.352, 2.836, 11.861], [9.708, 2.338, 9.394], [6.267, 6.156, 8.088], [6.857, 7.758, 12.68], [4.55, 5.86, 6.178], [2.489, 10.159, 11.46], [10.116, 6.56, 5.191], [7.469, 5.895, 5.872], [5.995, 3.833, 6.649], [8.076, 2.392, 7.106], [6.189, 0.552, 9.37], [4.764, 9.4, 12.81], [9.087, 5.544, 5.982], [8.895, 1.644, 10.594], [3.85, 4.76, 8.349], [2.625, 7.777, 10.946], [2.812, 5.306, 10.823], [5.977, 6.78, 10.462], [9.752, 7.134, 10.725], [6.465, 2.39, 7.131], [8.388, 2.928, 11.521], [0.404, 6.506, 9.725], [6.055, 6.522, 12.046], [6.374, 7.156, 20.041], [8.026, 0.789, 19.718], [4.602, 0.601, 21.869], [8.094, 1.863, 23.448], [1.539, 2.365, 18.75], [1.058, 6.235, 19.743], [2.977, 3.839, 18.18], [6.34, 3.014, 23.877], [5.468, 7.598, 14.759], [6.211, 8.613, 18.528], [9.84, 4.449, 22.345], [4.3, 2.278, 18.508], [4.601, 5.851, 21.863], [9.847, 0.572, 23.822], [1.09, 0.606, 21.864], [4.596, 7.11, 23.445], [7.677, 1.785, 17.875], [9.725, 7.21, 19.806], [9.849, 8.264, 23.875], [8.097, 8.579, 22.062], [4.598, 8.578, 22.056], [6.279, 9.933, 20.2], [8.143, 4.377, 18.237], [4.594, 1.863, 23.448], [9.737, 1.88, 19.78], [4.604, 6.132, 19.752], [8.11, 9.8, 18.422], [6.26, 3.301, 18.529], [4.455, 9.879, 18.315], [1.091, 1.864, 23.446], [1.069, 9.913, 18.163], [1.09, 3.33, 22.055], [1.093, 7.114, 23.442], [2.808, 10.371, 20.266], [1.119, 4.856, 18.271], [10.147, 3.435, 18.579], [6.35, 0.573, 23.819], [4.593, 3.325, 22.053], [2.843, 5.821, 23.807], [9.846, 9.701, 22.348], [8.089, 5.856, 21.864], [2.842, 4.444, 22.342], [8.091, 3.329, 22.057], [1.085, 5.854, 21.862], [6.402, 4.632, 20.208], [6.113, 3.337, 16.406], [2.804, 8.104, 16.138], [9.869, 8.636, 18.259], [2.814, 7.305, 19.833], [2.844, 8.261, 23.873], [4.786, 4.769, 18.293], [4.627, 0.714, 19.751], [6.341, 1.938, 20.046], [6.344, 5.821, 23.821], [9.871, 4.725, 20.215], [6.344, 8.263, 23.878], [2.829, 8.516, 18.001], [6.349, 9.696, 22.35], [8.102, 0.606, 21.866], [0.991, 0.655, 19.722], [8.049, 5.974, 19.644], [6.342, 4.448, 22.347], [10.158, 3.289, 16.64], [9.841, 3.015, 23.875], [2.844, 0.572, 23.815], [8.095, 7.111, 23.449], [2.843, 3.013, 23.873], [4.629, 7.367, 18.113], [9.882, 9.891, 20.196], [1.096, 8.581, 22.051], [9.84, 5.822, 23.817], [2.847, 9.697, 22.348], [4.496, 6.515, 12.502], [6.412, 9.095, 16.666], [8.335, 1.758, 15.018], [7.868, 7.18, 17.946], [7.639, 7.527, 15.783], [2.169, 6.489, 13.291], [7.839, 0.077, 16.295], [0.999, 7.401, 18.032], [0.814, 5.327, 15.964], [9.166, 1.074, 13.371], [3.97, 3.847, 13.07], [8.302, 5.599, 15.162], [4.938, 3.538, 14.813], [10.182, 6.028, 13.748], [9.27, 8.882, 16.303], [3.557, 6.616, 15.01], [8.22, 3.671, 15.969], [3.065, 4.761, 16.289]]}, "structure_after_r2SCAN": {"cell_angstrom": [10.5, 10.5, 29.0], "elements": "O O Si O O O O Si Si O O Si O O O Si O O Si Si Si O O Si O O O Si O O Si Si O O O O O Si Si O O O Si Si O O Si O O Si O O O O O O O O O Si O Si Si O O O O Si Si O O Si O Hf O Hf O Hf Hf O O Hf Hf O O O O Hf O O O O O O O Hf O Hf O Hf O Hf O O Hf O O Hf O O O Hf O Hf O O O O O Hf O O O Hf O O O O Hf Hf O Hf Hf Hf O O O Hf O O O O O Hf O O O O Yb O Yb O Hg Hg O O Hg Hg O Yb Yb O", "tags": "011101000101001110010010000011001100010010101110111010100001101011110111112211121121222211222112111112122111222222221111121112121221121222211222111111111111111111", "positions_angstrom": [[2.293, 9.936, 7.098], [7.631, 0.724, 10.128], [5.889, 8.922, 13.673], [9.133, 6.298, 11.837], [10.026, 10.475, 7.303], [0.011, 8.497, 11.35], [7.614, 9.796, 5.994], [3.198, 8.731, 6.503], [0.568, 2.601, 8.571], [4.09, 1.409, 12.475], [9.346, 1.275, 5.206], [4.026, 10.5, 11.701], [1.461, 1.271, 8.578], [9.196, 4.045, 5.337], [5.816, 3.076, 11.425], [7.072, 6.318, 9.463], [6.987, 9.925, 14.265], [6.15, 9.936, 8.15], [1.002, 10.329, 7.997], [7.102, 4.032, 11.318], [3.392, 6.002, 7.379], [3.493, 7.612, 7.656], [6.784, 5.177, 12.458], [0.441, 7.893, 5.703], [5.853, 1.203, 6.188], [0.282, 7.858, 7.344], [1.754, 5.787, 7.446], [6.083, 5.442, 6.645], [8.366, 7.335, 9.615], [4.99, 0.128, 10.38], [0.398, 6.431, 8.155], [9.341, 2.633, 6.126], [7.412, 4.792, 9.918], [3.506, 2.982, 10.421], [2.081, 8.043, 5.431], [0.166, 2.857, 7.029], [4.703, 9.292, 6.021], [2.905, 4.263, 9.656], [6.062, 10.117, 6.533], [10.09, 9.16, 5.122], [2.372, 5.529, 20.148], [6.029, 2.026, 8.649], [2.988, 6.524, 11.961], [9.2, 10.286, 5.898], [1.077, 9.365, 9.295], [1.418, 3.833, 9.167], [1.506, 9.028, 10.804], [9.614, 5.577, 7.559], [9.715, 0.859, 11.778], [4.268, 2.877, 11.846], [9.751, 2.291, 9.464], [6.267, 6.156, 8.088], [6.787, 7.845, 12.78], [4.55, 5.86, 6.178], [2.434, 10.242, 11.392], [10.116, 6.56, 5.191], [7.469, 5.895, 5.872], [5.995, 3.833, 6.649], [8.076, 2.392, 7.106], [6.194, 0.558, 9.37], [4.638, 9.424, 12.748], [9.087, 5.544, 5.982], [8.868, 1.673, 10.665], [3.85, 4.76, 8.349], [2.534, 7.805, 11.078], [2.76, 5.37, 10.836], [5.96, 6.848, 10.503], [9.652, 7.253, 10.649], [6.465, 2.39, 7.131], [8.332, 3.013, 11.497], [0.324, 6.547, 9.731], [6.049, 6.599, 12.094], [5.844, 7.987, 19.973], [7.454, 1.615, 19.721], [4.061, 1.451, 21.864], [7.553, 2.713, 23.442], [1.036, 3.187, 18.934], [0.531, 7.06, 19.779], [2.406, 4.601, 18.305], [5.799, 3.864, 23.871], [5.357, 7.911, 14.87], [5.676, 9.42, 18.482], [9.299, 5.298, 22.34], [3.789, 3.076, 18.475], [4.06, 6.701, 21.858], [9.306, 1.422, 23.817], [0.55, 1.456, 21.859], [4.055, 7.96, 23.44], [7.074, 2.586, 17.78], [9.22, 8.035, 19.896], [9.308, 9.114, 23.87], [7.556, 9.429, 22.056], [4.058, 9.428, 22.051], [5.737, 10.769, 20.182], [7.666, 5.145, 18.253], [4.054, 2.713, 23.443], [9.175, 2.66, 19.801], [4.098, 6.943, 19.738], [7.556, 10.606, 18.443], [5.728, 4.151, 18.502], [3.936, 10.649, 18.314], [0.55, 2.713, 23.441], [0.599, 10.707, 18.22], [0.55, 4.18, 22.05], [0.552, 7.964, 23.436], [2.297, 11.196, 20.273], [0.561, 5.65, 18.338], [9.618, 4.227, 18.684], [5.81, 1.422, 23.814], [4.053, 4.175, 22.048], [2.302, 6.671, 23.802], [9.306, 10.55, 22.343], [7.549, 6.706, 21.859], [2.301, 5.294, 22.337], [7.55, 4.179, 22.052], [0.544, 6.704, 21.856], [5.852, 5.477, 20.164], [5.719, 4.481, 16.343], [2.313, 8.792, 16.129], [9.365, 9.464, 18.398], [2.322, 8.114, 19.795], [2.303, 9.111, 23.868], [4.196, 5.565, 18.268], [4.102, 1.519, 19.746], [5.81, 2.783, 20.012], [5.804, 6.671, 23.816], [9.317, 5.566, 20.248], [5.803, 9.112, 23.873], [2.282, 9.292, 18.005], [5.809, 10.546, 22.345], [7.561, 1.455, 21.861], [0.47, 1.454, 19.771], [7.551, 6.782, 19.679], [5.802, 5.298, 22.342], [9.69, 3.819, 16.794], [9.301, 3.865, 23.87], [2.303, 1.422, 23.81], [7.555, 7.961, 23.444], [2.302, 3.862, 23.868], [4.104, 8.126, 18.021], [9.35, 10.708, 20.196], [0.555, 9.43, 22.046], [9.3, 6.672, 23.812], [2.306, 10.546, 22.343], [4.499, 6.535, 12.542], [6.002, 9.758, 16.597], [7.711, 2.436, 14.904], [7.479, 7.967, 17.997], [7.504, 8.207, 15.872], [2.231, 6.58, 13.437], [7.356, 0.798, 16.32], [0.459, 8.213, 18.079], [0.263, 6.031, 16.016], [8.772, 1.41, 13.509], [3.717, 3.9, 12.969], [8.79, 6.337, 15.393], [4.695, 4.06, 14.683], [10.575, 6.408, 13.297], [8.873, 9.738, 16.415], [3.385, 7.24, 15.429], [7.856, 4.284, 15.994], [2.306, 5.529, 16.382]]}, "run_times": ["melt and quench of 2 cells with the learned potential PET-MAD, 64 runs (162 atoms): 2,066 to 5,110 s each on 4 vCPUs (AMD EPYC, Intel Xeon).", "r²SCAN relaxation in VASP, 114 runs (162 atoms): 1,235 to 19,064 s each on 16 vCPUs (AMD EPYC, Intel Xeon).", "HSE06 single point in VASP, 3 runs (162 atoms): 1,603 to 1,974 s each on 16 vCPUs (AMD EPYC)."]}